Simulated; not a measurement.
{"formula": "Ba5V5O14", "space_group": "C2/m", "property": "core-level shift in X-ray photoemission", "of": {"line": "O 1s", "reference": "IrO₂, in space group 136"}, "method": {"name": "r²SCAN without a U or spin–orbit coupling, with a core electron taken out of one atom in a supercell of 72 atoms, and the valence electrons relaxed (ΔSCF). Our own script subtracts the reference crystal's result", "program": "VASP 6.6.1, with our DFT code and pydefect 0.10.1 for a charged supercell's images", "known_error": "Our only tests on magnets were ten lines of Fe, Co, Ni, NiO, Co₃Sn₂S₂, CuBi₂O₄ and VN (to which r²SCAN gives moments), of which divalent Cu's lay 1.5 eV below the measured one, and the others from 0.7 below to 0.4 above, while in ionic oxides without moments most lines were about 1 eV too high."}, "notes": ["The hole leaves the supercell charged. The screening part includes a correction of +0.20 eV for its periodic images, with the electrons' permittivity of 8.6 to 11.0 that our DFT code gives in PBEsol+U.", "Counted from the valence band's top, as the known error's measurements of such crystals are too, a shift tells as much of that top as of the atom's charge. Counted from the Fermi level, as most spectra are, the line would lie higher by up to that top's real distance from the conduction band. The top is r²SCAN's, whose error differs between kinds of state, so a small shift between two crystals with unlike tops may be the functional's.", "A positive shift is a higher binding energy than the reference's. The initial-state part is from the level's depth in the ground state, and the screening part is positive where the hole is screened less well than in the reference. Satellites, vibrations and surfaces are left out.", "The level's depth is from the crystal's own cell, and the screening part from two runs of the supercell with the same settings, with the hole and without. There the hole's atom is a species of its own, and the others may have softer PAW files.", "The reference was calculated at its measured structure.", "The remaining notes are on the crystal's structure and ground state.", "In our tests on oxides, the gap in r²SCAN with a U missed measured ones by 0.5 eV on average, and was about as often too wide as too narrow.", "r²SCAN+U can choose the wrong magnetic order, or give one to a crystal that really has none.", "With a U, an order of the d orbitals can distort a crystal far more than it really does."], "caution": "Some of these results are doubtful; see the notes after them.", "structure": {"cell": {"a": 10.06, "b": 5.773, "c": 12.056, "beta": 90.17}, "sites": [["Ba", "2a", 0, 0, 0], ["Ba", "4i", 0.3331, 0, 0.5701], ["Ba", "4i", 0.3337, 0, 0.2395], ["V", "2c", 0, 0, 0.5], ["V", "4i", 0.0019, 0, 0.2873], ["V", "4i", 0.3324, 0, 0.8689], ["O", "4i", 0.1545, 0, 0.3963], ["O", "4i", 0.1696, 0, 0.816], ["O", "4i", 0.3332, 0, 0.0091], ["O", "8j", 0.0761, 0.2268, 0.6016], ["O", "8j", 0.0861, 0.2554, 0.1839]], "relaxed_in": "r²SCAN+U (U = 1 eV on V)", "starting_structure": "a calculated one from the Materials Project"}, "values": {"binding_energy_shift_eV": null, "counted_from": "the valence band's top", "reference_counted_from": "the Fermi level"}, "ground_state": {"method": "r²SCAN+U", "program": "our DFT code", "energy_above_hull_meV_per_atom": 3, "magnetic_order": "ferromagnetic", "kind_of_order_is_decided_in_this_method": false}, "notes_on_the_results": {"notes": ["Without any hole, VASP's electrons ended with other moments, and so not in the crystal's own state. These numbers are that other state's, and aren't counted as this crystal's values.", "These are the figures that aren't counted. O1: 529.64 eV, which is 0.36 lower than in IrO₂: −1.16 from the level's depth in the ground state, and +0.79 from the screening of the hole. O2: 530.91 eV, which is 0.91 higher than in IrO₂: +0.14 from the level's depth in the ground state, and +0.77 from the screening of the hole. O3: 529.91 eV, which is 0.09 lower than in IrO₂: −0.17 from the level's depth in the ground state, and +0.08 from the screening of the hole. O4: 529.64 eV, which is 0.36 lower than in IrO₂: −1.08 from the level's depth in the ground state, and +0.72 from the screening of the hole. O5: 530.90 eV, which is 0.90 higher than in IrO₂: +0.15 from the level's depth in the ground state, and +0.75 from the screening of the hole. Their mean over the atoms is 530.22 eV, which is 0.22 higher than in IrO₂: −0.44 from the level's depth in the ground state, and +0.66 from the screening of the hole.", "The spins were started in the crystal's ferromagnetic order, but without its U. The reference, IrO₂, is calculated with no moments allowed, so any shift includes what the moments themselves do. With the hole, the moments of other atoms changed markedly, which they may have no time to do in photoemission, so the energy may be too low.", "In r²SCAN, whose gaps are usually too narrow, the hole at O2, O3, O4 and O5 pulls an empty level down to the valence band, and 0.1 electrons fall into it. That makes the energy less sure than usual. If a real hole does so too, its line has satellites, and this is the energy of its best screened part.", "The remaining notes are on the crystal's structure and ground state.", "The crystal's structure is within 0.1 Å of space group P-3m1.", "The crystal's relaxation began in space group P-3m1 with 24 atoms in the primitive cell, and didn't keep that symmetry.", "The lowest calculated mixture of competing phases rests on the fitted energy of V, with which that metal's compounds are usually off by 0.1 eV for each of its atoms, and seldom by over 0.3. Alloys and other metal-rich compounds of V are left out in r²SCAN+U, and one of them might lower the mixture.", "The magnetic order is undecided, since the lowest states are too close to rank with confidence."]}, "run_times": {"this_property": ["Our DFT code, PBEsol+U DFPT permittivity and Born charges with their ground state (24 atoms, 96 k-points, 256-point k-mesh for the field's response in a reduced basis, spin-polarised): 13 min on 32 vCPUs (AMD EPYC).", "pydefect, image-charge correction: 2 s on 4 vCPUs (Intel Xeon).", "Its runs, timed or not, include those on its reference."]}}